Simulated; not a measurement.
{"formula": "Sr3Al2Sn3", "space_group": "Cmcm", "property": "optical response and colour of a metal", "method": {"name": "r²SCAN", "program": "dft", "known_error": "In our tests on 21 metals, its reflectance near 633 nm missed the measured one by 4 percentage points in the median, but by 19 to 28 in copper, TiN and AuAl₂, and in an earlier test by 38 in VN."}, "notes": ["The spectrum is that of independent particles, without local fields or spin–orbit coupling. The free electrons' damping isn't calculated, but taken as 0.1 eV. The transitions between bands are smeared by 0.1 eV, and their lifetimes, which would smooth peaks and dips, are left out.", "A reflectance is a flat surface's at normal incidence, and the colour is that of its mirror reflection in daylight. They and ε are means over polarisations. The film is free-standing and has that mean ε, and the sunlight is AM1.5G. The sphere is far smaller than the wavelength, and a value for a range is a mean over photon energy. The dip is the lowest clear local minimum from 390 to 750 nm, and its place is only rough."], "caution": "Some of these results are doubtful; see the notes after them.", "values": {"unscreened_plasma_energy_of_free_electrons_eV": null, "polarisation_of_plasmon_and_onset": "none, as they are those of the mean ε", "lowest_plasmon_eV": null, "interband_onset_eV": null, "reflectance_percent": {"450 nm": 54, "550 nm": 50, "633 nm": 47, "650 nm": 46}, "permittivity_at_633_nm": {"ε1": 12, "ε2": 18}, "dip_in_reflectance": {"wavelength_nm": 720, "reflectance_percent": 44}, "interband_ε2": {"0.5 eV": 40, "0.75 eV": 26, "1 eV": 20, "1.25 eV": 17, "1.5 eV": 16, "2 eV": 19, "3 eV": 19, "5 eV": 5.1}, "colour_CIELAB": {"L*": 76, "a*": -2, "b*": -4, "C*": 4}, "sunlight_absorbed_by_an_opaque_piece_percent": 51, "daylight_through_a_10_nm_film_percent": 21, "width_of_hyperbolic_range_eV": 0.0, "absorption_of_a_small_sphere_in_water_um2_per_um3": {"400 to 700 nm": 11, "700 to 1350 nm": 5.2}, "mean_interband_ε2_from_800_to_2500_nm": 22}, "structure": {"cell": {"a": 4.772, "b": 12.452, "c": 16.004}, "sites": [["Sr", "4c", 0, 0.1559, 0.25], ["Sr", "8f", 0, 0.4316, 0.1074], ["Al", "8f", 0, 0.2629, 0.5996], ["Sn", "4c", 0, 0.8583, 0.25], ["Sn", "8f", 0, 0.1379, 0.0472]], "relaxed_in": "r²SCAN", "starting_structure": "a calculated one from the Alexandria database"}, "ground_state": {"method": "r²SCAN", "program": "dft", "energy_above_hull_meV_per_atom": 43, "magnetic_order": "none"}, "notes_on_the_results": {"notes": ["In this method it is a semimetal, whose few free carriers depend on how the Fermi level is smeared. Their plasma energy comes out about 1.5 eV (1.8 along a, 1.0 along b and 1.5 along c), which is too rough to count as a value, and the plasmon gets none either.", "Up to 8 eV, the mean ε₂ of the transitions between bands has a local peak of 22 at 2.4 eV. It is already over 1 at 0.3 eV, the lowest energy that is looked at, so no onset is given.", "At 633 nm, depending on the polarisation, it reflects 47% along a, 44% along b and 50% along c, a contrast of 6 points.", "The absorption of a small sphere of it in water has no strong, clear peak between 0.5 and 5 eV, but rises to 103 μm² per μm³ by 5 eV. The sphere's plasmon needs ε₁ near −3.5 and a small ε₂.", "From 2.57 eV to 2.89 eV, ε₁ is negative for one polarisation and positive for another, and that is the widest of several such stretches. But to count as hyperbolic it has to be larger in size than ε₂ in both, and no such range is 0.05 eV wide. Within that stretch it comes nearest at 2.74 eV, where ε is 2.7 + 20i along a, 1.8 + 20i along b and −2.7 + 22i along c."]}, "run_times": {"this_property": ["r²SCAN single point with independent-particle optics (16 atoms, 180 k-points, 238 bands, k·p interpolation between the k-points): 81 s on 16 vCPUs (AMD EPYC)."]}}